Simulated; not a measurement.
{"formula": "Sc6Ir5Sn", "space_group": "Immm", "property": "electric field gradients and quadrupole couplings", "method": {"name": "r²SCAN", "program": "dft", "known_error": "In our tests on 74 crystals, 83 quadrupole couplings of various elements lay typically 10% from the measured ones, and within 25% four times in five, though small ones can be far off."}, "notes": ["Spin–orbit coupling is left out, which can move the gradients at and beside Ir and Sn. In our tests it moved some heavy elements' by next to nothing, and Bi's in Bi₂Se₃ by over half."], "caution": "Some of these results are doubtful; see the notes after them.", "values": {"sites": null}, "structure": {"cell": {"a": 4.613, "b": 6.55, "c": 13.862}, "sites": [["Sc", "4g", 0, 0.2343, 0], ["Sc", "8l", 0, 0.2572, 0.3277], ["Ir", "2b", 0, 0.5, 0.5], ["Ir", "4i", 0, 0, 0.1673], ["Ir", "4j", 0.5, 0, 0.3355], ["Sn", "2c", 0.5, 0.5, 0]], "relaxed_in": "r²SCAN", "starting_structure": "a calculated one from the Alexandria database"}, "ground_state": {"method": "r²SCAN", "program": "dft", "energy_above_hull_meV_per_atom": 76, "magnetic_order": "none"}, "notes_on_the_results": {"notes": ["The gradients are for atoms at rest. Vzz is the tensor's principal value of largest size, in 10²¹ V/m², and η its asymmetry. C_Q is the size of eQVzz/h, for ¹⁹¹Ir, which has spin 3/2 and Q = +816 mb (Stone, IAEA, INDC(NDS)-0833, 2021). A site's number counts its element's sites in the structure's order. None is given as a value, since a gradient at Ir didn't settle.", "At Ir1, Vzz = −3.83 along c and η = 0.51, so ¹⁹¹Ir has C_Q = 75.7 MHz and its NQR line at 39.4 MHz. A coarser mesh of k-points changes it by 8%.", "The gradient at Ir2 didn't settle, since its Vzz of about +0.91 changes by 0.28 on a coarser mesh of k-points.", "At Ir3, Vzz = −2.43 along a and η = 0.42, so ¹⁹¹Ir has C_Q = 47.9 MHz and its NQR line at 24.6 MHz. A coarser mesh of k-points changes it by 5%.", "By Löwdin's projections, Ir1's d orbitals hold 8.11 electrons, and dxy + dx²−y² − (dxz + dyz)/2 − dz² is −0.01, with z along the axis of Vzz; Ir3's d orbitals hold 8.12 electrons, and dxy + dx²−y² − (dxz + dyz)/2 − dz² is −0.02, with z along the axis of Vzz. These counts move charge from anions to cations, so they compare only between sites with like neighbours, and to about 0.03 electron. A positive imbalance makes Vzz more positive, but uneven p orbitals, which aren't counted, often outweigh it.", "Vzz at other sites: Sc1 −1.57 (with η = 0.85, so of unsure sign), Sc2 +1.64, Sn −1.11.", "At another element's site that isn't called unsure, a coarser mesh of k-points may change the gradient by up to a quarter, or by 0.04 × 10²¹ V/m² where it is small."]}, "run_times": {"this_property": ["r²SCAN single point with electric field gradients, 2 runs (12 atoms, 800 eV cutoff): 33 s (432 k-points) and 96 s (960 k-points) on 16 vCPUs (Intel Xeon).", "r²SCAN single point (12 atoms, 432 k-points): 11 s on 16 vCPUs (AMD EPYC).", "Together these used 37 vCPU-minutes."]}}